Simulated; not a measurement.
{"formula": "MgFe2O4", "space_group": "Cmcm", "property": "orbital make-up of the electronic states", "method": {"name": "r²SCAN+U (U = 2.5 eV on Fe), with Löwdin's projections of the states", "program": "our DFT code", "known_error": "In our tests on eleven compounds of Cr to Ni, VASP's U, which acts on other orbitals than our DFT code's, gave the d states 1 to 9 points more of the valence edge, in one made the lowest empty state another band's, and moved the d states' centre up by up to 0.4 eV and the anion's p down by up to 0.6 in the five where those were compared, while another choice of orbitals often changes a share by 10 to 60% of itself."}, "notes": ["Our DFT code projects the states on free atoms' orbitals, made orthogonal by Löwdin's method, and our own script averages over energy, so counts and shares are approximate.", "A shell's centre is the mean energy of the middle 80% of its filled states, over all its element's atoms, and its marks are the means around their 10% and 90% points. Its count includes its share of the bonds, so a formally empty shell has one too.", "What a shell has below the lowest energy that is counted, as in the 2s bands of N, O and F, is left out, so its count can be short.", "Energies are from the valence-band top, and states are counted down to −12 eV. A shell may have gaps between its marks, so its centre is a mean and needn't be a level. Weight in a distant band can pull a mark far out, and the centre too.", "The U lowers the filled states of the shell that it acts on and raises the empty ones, so these figures depend on its size.", "The shares of the highest filled and the lowest empty state are means over any states that are degenerate with them. Those within 0.3 eV can differ, since a flatter band nearby can outweigh that state.", "The rest of the states lies in shells that aren't named, such as most elements' outer s, or in no orbital, as between the atoms. Most metals' empty p shells aren't projected on, so their neighbours' counts and shares take in part of that weight.", "The remaining notes are on the crystal's structure and ground state.", "In our tests on oxides, the gap in r²SCAN with a U missed measured ones by 0.5 eV on average, and was about as often too wide as too narrow.", "r²SCAN+U can choose the wrong magnetic order, or give one to a crystal that really has none."], "structure": {"cell": {"a": 2.89, "b": 9.626, "c": 9.823}, "sites": [["Mg", "4c", 0, 0.1142, 0.25], ["Fe", "8f", 0, 0.368, 0.0754], ["O", "4a", 0, 0, 0], ["O", "4c", 0, 0.4627, 0.25], ["O", "8f", 0, 0.2735, 0.6158]], "relaxed_in": "r²SCAN+U (U = 2.5 eV on Fe)", "starting_structure": "a calculated one from the Open Quantum Materials Database"}, "values": {"filled_shells": {"Fe 3d": {"electrons_per_atom": 5.7, "centre_eV": -5.79, "lower_mark_eV": -7.3, "upper_mark_eV": -1.9}, "O 2p": {"electrons_per_atom": 5.3, "centre_eV": -2.91, "lower_mark_eV": -5.9, "upper_mark_eV": -0.8}}, "shares_within_0.3_eV_of_the_valence_band_top_percent": {"O 2p": 76, "Fe 3d": 21, "the rest": 3}, "shares_within_0.3_eV_of_the_conduction_band_bottom_percent": {"Fe 3d": 92, "O 2p": 6, "the rest": 2}, "shares_of_the_highest_filled_state_percent": {"O 2p": 77, "Fe 3d": 21, "the rest": 2}, "shares_of_the_lowest_empty_state_percent": {"Fe 3d": 93, "O 2p": 5, "the rest": 3}}, "ground_state": {"method": "r²SCAN+U", "program": "our DFT code", "energy_above_hull_meV_per_atom": 100, "magnetic_order": "antiferromagnetic"}, "notes_on_the_results": {"notes": ["The remaining notes are on the crystal's structure and ground state.", "The crystal lies 100 meV per atom above another structure of this formula, one from the Materials Project in space group P4_122."]}, "run_times": {"this_property": ["Our DFT code, r²SCAN+U single point with density of states (28 atoms, 81 k-points, 684-point k-mesh for the density of states, spin-polarised): 55 s on 16 vCPUs (AMD EPYC)."]}}